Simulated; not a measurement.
{"formula": "Sr2SeS", "space_group": "R3m", "property": "refractive index and optical absorption", "method": {"name": "r²SCAN+rVV10 by independent particles, moved to HSE06's gap, without excitons, local fields, phonons or spin–orbit coupling", "program": "dft", "known_error": "In our tests on 54 crystals with direct gaps over 1.2 eV, it missed the refractive index measured below the gap by 3% on average, while Abbe numbers were about a quarter too high, and absorption near the edge was often only half the measured."}, "notes": ["The onsets share the error of HSE06's gap. In our tests on 150 semiconductors to which it gave 1 to 4 eV, HSE06 missed the measured gap by 0.3 eV on average, and was up to about 1 eV too narrow in ionic ones.", "Coordinates of k are in the reciprocal axes of the conventional cell.", "The remaining notes are on the crystal's structure and ground state.", "The gap in r²SCAN+rVV10 is typically 20 to 30% too narrow, by our tests."], "caution": "The crystal's structure or ground state is in some doubt; see the notes after the results.", "structure": {"cell": {"a": 4.248, "c": 22.243}, "sites": [["Sr", "3a", 0, 0, 0], ["Sr", "3a", 0, 0, 0.1742], ["Se", "3a", 0, 0, 0.4191], ["S", "3a", 0, 0, 0.5884]], "relaxed_in": "r²SCAN+rVV10", "starting_structure": "a calculated one from the Alexandria database"}, "values": {"refractive_index_at_long_wavelengths": 2.13, "electronic_permittivity": 4.54, "refractive_index_at_589_nm": 2.22, "refractive_index_at_589_nm_by_polarisation": {"across c": 2.2, "along c": 2.27}, "birefringence_at_long_wavelengths": 0.057, "birefringence_at_589_nm": 0.071, "abbe_number": 16, "onset_of_direct_absorption_at_1_per_μm_eV": 3.73, "onset_above_band_gap_eV": 0.45, "onset_of_direct_absorption_at_10_per_μm_eV": 3.97, "direct_absorption_at_589_nm_per_μm": 0, "efficiency_of_an_ideal_solar_cell_0.5_μm_thick_by_direct_absorption_percent": 0.4}, "ground_state": {"method": "r²SCAN+rVV10", "program": "dft", "energy_above_hull_meV_per_atom": 101, "magnetic_order": "none"}, "notes_on_the_results": {"notes": ["Every transition is moved up by 0.59 eV, which makes the least direct gap 3.73 eV, as in HSE06. The band gap in HSE06 is 3.28 eV, and without phonons nothing is absorbed between the two.", "The transition across r²SCAN+rVV10's least direct gap, at the zone-boundary point k = (0, 0.5, 1), is allowed: its Kane energy 2|p|²/m is 1.43 eV, as a mean over polarisations (2.1 across c and 0.00 along c).", "Some polarisation reaches 1 per μm at 3.73 eV, and at 3.87 eV all of them do, a spread of 0.14 eV. By axis, it is first reached at 3.73 eV across c and 3.87 eV along c.", "Up to 11 eV, the mean ε₂, smoothed by 0.1 eV, has peaks of 7.0 at 6.1 eV and 7.0 at 7.7 eV.", "Spin–orbit coupling, which is left out, narrows the band gap by 0.12 eV, but hardly changes the least direct one.", "The remaining notes are on the crystal's structure and ground state.", "Another structure of this formula, one from the Materials Project in space group R-3m, lies 95 meV per atom below the crystal."]}, "run_times": {"this_property": ["HSE06 single point with band energies (4 atoms, 81 k-points, bands at 3 k-points): 13 s on 16 vCPUs (Intel Xeon).", "r²SCAN+rVV10 single point with independent-particle optics (4 atoms, 196 k-points, 53 bands, k·p interpolation between the k-points): 42 s on 4 vCPUs (Intel Xeon).", "r²SCAN+rVV10 single point with independent-particle optics (4 atoms, 196 k-points, 1 k-point for the optics, 20 empty bands): 27 s on 4 vCPUs (Intel Xeon).", "Together these used 8.1 vCPU-minutes."]}}